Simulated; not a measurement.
{"formula": "BaNp2F8", "space_group": "C2/m", "property": "magnetic ground state among collinear orders", "method": {"name": "r²SCAN+U (U = 1 eV on Np)", "program": "dft", "known_error": "Our tests don't give its error for the magnetic order of a compound of Np or Pu, and it can choose the wrong order, or give one to a crystal that really has none."}, "notes": ["The moments are spins alone, and a site's is that within a sphere whose radius is about 0.4 of its atom's shortest bond.", "The values with spin–orbit coupling rest on a further run, with no atom moved and the spins started along c. All the others leave it out. A small change in an actinide's spin doesn't show that the coupling matters little.", "The moments on neptunium are the spins alone, without the orbital moment, which opposes the spin and is usually as large or larger. The real moments on neptunium, and their order, may be quite different, or they may vanish.", "With spin–orbit coupling a gap in r²SCAN+U is usually too narrow, so it needn't be nearer the real one than the gap without."], "caution": "Some of these results are doubtful; see the notes after them.", "values": {"magnetic_order": "antiferromagnetic", "kind_of_order_is_decided_in_this_method": true, "net_moment_μB_per_formula_unit": 0.0, "site_moments_μB": {"Np": [3.49, -3.49]}, "with_spin_orbit": {"sizes_of_spin_moments_μB": {"Np": 3.37}}, "without_it_on_the_same_k_points": {"sizes_of_spin_moments_μB": {"Np": 3.49}}, "list_of_orders": [{"order": "the ground state's order (spins opposed in all of the Np–Np pairs at 3.88 Å, all at 3.99 Å and all at 4.41 Å)", "energy_meV_per_magnetic_atom": -3.4}, {"order": "spins opposed in all of the Np–Np pairs at 3.88 Å, half at 3.99 Å and all at 4.41 Å", "energy_meV_per_magnetic_atom": -2.8}, {"order": "spins opposed in all of the Np–Np pairs at 3.88 Å, all at 3.99 Å and none at 4.41 Å", "energy_meV_per_magnetic_atom": -2.6}, {"order": "spins opposed in all of the Np–Np pairs at 3.88 Å, none at 3.99 Å and all at 4.41 Å", "energy_meV_per_magnetic_atom": -2.3}, {"order": "parallel spins", "energy_meV_per_magnetic_atom": 0}]}, "structure": {"cell": {"a": 7.294, "b": 10.986, "c": 4.411, "beta": 101.62}, "sites": [["Ba", "2a", 0, 0, 0], ["Np", "4h", 0, 0.3235, 0.5], ["F", "4g", 0, 0.2445, 0], ["F", "4i", 0.3761, 0, 0.2076], ["F", "8j", 0.187, 0.1372, 0.5723]], "relaxed_in": "r²SCAN+U (U = 1 eV on Np)", "starting_structure": "a calculated one from the Alexandria database"}, "ground_state": {"method": "r²SCAN+U", "program": "dft", "energy_above_hull_meV_per_atom": 33}, "notes_on_the_results": {"notes": ["By their coarse meshes of k-points, the list's energies can be several meV off.", "Spins are opposed in all of the Np–Np pairs at 3.88 Å and in all at 3.99 Å.", "This is the lowest state found from 12 collinear starts. The list's distances and energies, per Np, are from rougher runs with fewer k-points, on the structure relaxed from parallel spins. With the full k-points, and relaxed only where that promised a gain, this state lies 3.3 meV per Np below parallel spins. Relaxing this order promised next to no gain, so its structure is the one to which the parallel start relaxed. The list leaves out further states, from −2.0 up.", "The electrons with a U may settle in several states, and this is the lowest that a search found in this cell."]}}